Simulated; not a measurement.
{"formula": "NaMn7O12", "space_group": "Im-3", "property": "relaxed structure and formation energy", "method": {"name": "r²SCAN+U (U = 1.7 eV on Mn)", "program": "dft", "known_error": "On oxides and halides with a U in our tests, it missed measured formation enthalpies by 0.03 eV per atom and volumes by 1% on average. Its competing phases and elements may have used one too. Put on one zero, their energies agreed within 0.13 meV per atom in nine of ten, but about one magnetic run in fifty ended in another state."}, "notes": ["A learned potential took the relaxation's first steps, and DFT finished it. No distortion of lower symmetry was looked for, except any that an order of spins or orbitals brings, so the crystal may be unstable against one.", "The hull is built from a list of measured and predicted phases of these elements, in the same method. Most of those were relaxed by a learned potential and then loosely by DFT, which in a few left the potential's cell as it was.", "The energies of the metals with a U, and of O₂, F₂ and Cl₂, each have a shift that is fitted to measured formation enthalpies.", "The states at the Fermi level are averaged over about 0.1 eV.", "A label such as Mn1 counts that element's sites, in the structure's order.", "The measured crystal that matches it was made under high pressure, and may be only metastable at normal pressure.", "The formation energy is relative to bcc Na, Mn's fitted energy and O₂'s fitted energy.", "Our list of phases has no other structure of this formula, so none was compared.", "r²SCAN+U can choose the wrong magnetic order, or give one to a crystal that really has none."], "caution": "Some of these results are doubtful; see the notes after them.", "values": {"formation_energy_eV_per_atom": -1.981, "energy_above_hull_meV_per_atom": 9, "band_gap_eV": 0.0, "states_at_fermi_level_per_eV_per_atom": 0.19, "unenhanced_sommerfeld_coefficient_mJ_per_K2_per_mol_of_atoms": 0.44, "density_g_per_cm3": 5.07, "volume_Å3_per_atom": 9.82, "magnetic_order": "ferromagnetic", "kind_of_order_is_decided_in_this_method": false, "net_moment_μB_per_formula_unit": 26.0, "dimensions_of_bonding": 3, "is_polar": false, "nearest_neighbours_Å": {"Mn–O": 1.92, "Na–O": 2.65}, "neighbours": {"Na": "12 O at 2.65 Å [NaO₁₂ icosahedron]", "Mn1": "8 O (4 at 1.92 and 4 at 2.70 Å) [MnO₄ square]", "Mn2": "6 O at 1.95 Å [MnO₆ octahedron]", "O": "4 Mn (1 at 1.92, 2 at 1.95 and 1 at 2.70 Å) and 1 Na at 2.65 Å"}, "shortest_distances_of_other_pairs_Å": {"Na–Mn": 3.17, "Mn–Mn": 3.17}, "lowest_mixture_of_other_formulas": [{"formula": "Mn2O3", "space_group": "Pbca", "share_of_atoms": 0.5, "formation_energy_eV_per_atom": -2.018, "structure_is_from": "the Materials Project"}, {"formula": "NaMn2O4", "space_group": "Pnma", "share_of_atoms": 0.263, "formation_energy_eV_per_atom": -2.006, "structure_is_from": "the Materials Project"}, {"formula": "NaMn6O12", "space_group": "C2/m", "share_of_atoms": 0.237, "formation_energy_eV_per_atom": -1.916, "structure_is_by_analogy": true}], "energy_above_that_mixture_meV_per_atom": 9}, "structure": {"cell": {"a": 7.323}, "sites": [["Na", "2a", 0, 0, 0], ["Mn", "6b", 0, 0.5, 0.5], ["Mn", "8c", 0.25, 0.25, 0.25], ["O", "24g", 0, 0.1832, 0.3117]], "relaxed_in": "r²SCAN+U (U = 1.7 eV on Mn)", "before_relaxation": {"source": "a measured one from the Crystallography Open Database", "space_group": "Im-3", "cell": {"a": 7.304}, "sites": [["Na", "2a", 0, 0, 0], ["Mn", "6b", 0, 0.5, 0.5], ["Mn", "8c", 0.25, 0.25, 0.25], ["O", "24g", 0, 0.1828, 0.3132]]}}, "measured": ["Measured at an unlisted temperature: a = 7.304 Å (Marezio et al., Journal of Solid State Chemistry 6, 16, 1973; COD 1530350). That crystal was made under high pressure. The relaxed volume is 0.8% larger. In the measured cell, the relaxed fractional coordinates put every atom within 0.02 Å of its measured place."], "notes_on_the_results": {"notes": ["The relaxed crystal is itself among the listed phases, one from the Materials Project, and the Materials Project or the COD lists a sample in its space group.", "The Mn ions lie on a symmetry axis and, by a rough count from the net moment, may have their d level partly filled, and no run started from a Jahn–Teller distortion that alternates from ion to ion. So r²SCAN+U could have missed a gap that needs such a distortion, or an order of the orbitals or charges.", "Occupations of the d shells' natural orbitals, out of 1 for each spin, with U = 1.7 eV on Mn: Mn1, majority 0.99 × 3, 0.98, 0.53 and minority 0.25, 0.10, 0.09, 0.05, 0.04; Mn2, majority 1.00, 0.99 × 2, 0.64 × 2 and minority 0.23 × 2, 0.10, 0.08 × 2.", "The electrons with a U may settle in several states, and this is the lowest that a search found in this cell.", "Its Fermi level lies about 0.6 eV above a gap of about 0.5 eV, with 2 electrons between them for every 20 atoms.", "The crystal comes out as a metal with its U, which suits insulators: a U favours moments, and an order of charges or orbitals that would open a gap can be missed."]}, "run_times": {"relaxation_and_ground_state": ["The learned potential PET-OMat, first guess at the structure, which DFT may not use (20 atoms): 9 s on 4 vCPUs (Intel Xeon).", "r²SCAN+U single point, 14 runs (20 atoms, spin-polarised): from 7 s (3×3×3 k-mesh, light settings) to 21 s (4×4×4 k-mesh) on 4 vCPUs (AMD EPYC), summing to 3.2 min.", "r²SCAN+U single point, 11 runs (spin-polarised): from 13 s (20 atoms, 6×6×6 k-mesh, light settings) to 67 s (40 atoms, 250 k-points) on 16 vCPUs (AMD EPYC), summing to 5.3 min.", "r²SCAN+U search for the lowest filling of the orbitals, 2 runs (20 atoms, 3×3×3 k-mesh, spin-polarised, light settings): 9 to 13 s each on 4 vCPUs (AMD EPYC).", "r²SCAN+U relaxation, 4 runs (spin-polarised): from 15 s (20 atoms, 6×6×6 k-mesh, 5 steps) to 1.9 min (40 atoms, 250 k-points, 4 steps) on 16 vCPUs (AMD EPYC), summing to 3.3 min.", "r²SCAN+U single point with band energies, 2 runs (20 atoms, 8×8×8 k-mesh, spin-polarised): 13 s (bands at 14 k-points) and 20 s (bands at 90 k-points) on 16 vCPUs (AMD EPYC).", "Together these used 2.7 vCPU-hours."]}}